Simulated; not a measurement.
{"formula": "Ba5Ta2O10", "space_group": "Cmc2_1", "property": "spontaneous polarisation and its reversal", "method": {"name": "r²SCAN, by the Berry phase along a path from a relaxed non-polar structure, at 0 K", "program": "The DFT code, with our own scripts for that structure, the path, the branch and the barrier", "known_error": "In our tests on 22 ferroelectric phases, the polarisation at 0 K was typically 28% from the one measured at finite temperature and usually too high, by half or more in all five with barriers under 5 meV per atom. At worst it was 6.6 times the measured one in SrBi₂Ta₂O₉ and 3.5 times in Sn₂P₂S₆, or 1.9 and 2.3 times other published values, which we took up only after seeing those misses. No measurement tests the barrier or the field."}, "notes": ["The polarisation is the change from the reference, a non-polar structure halfway to the reversed crystal, on the one branch that the Berry phase follows over 7 points of a path from there to the crystal, which are interpolated and not relaxed. It is the charge that this route carries, and one that moves other atoms, or turns whole molecules, can give another size or the opposite sign.", "The reference was relaxed with its symmetry held, and is given with its own axes, origin and order of sites.", "The reference is the top of the path. Another route could be easier.", "The ideal field comes from the path's steepest slope of the energy against the polarisation, with the whole crystal turning over at once. Real crystals switch at far lower fields, by moving the walls between domains, if they don't break down first.", "Of two far references that were found, DFT was given only the one that a learned potential, PET-OMat, chose after relaxing each itself. No value here is the potential's.", "The values leave out spin–orbit coupling.", "The remaining notes are on the crystal's structure and ground state.", "In a wide-gap oxide of Ti, V, Nb, Ta, Mo or W, the gap in r²SCAN is typically 0 to 15% below the measured edge of absorption, by our tests."], "caution": "Some of these results are doubtful; see the notes after them.", "values": {"spontaneous_polarisation_μC_per_cm2": 2.0, "switching_barrier_upper_bound_meV_per_atom": 11.9, "polar_well_depth_upper_bound_meV_per_atom": 11.9, "ideal_switching_field_upper_bound_MV_per_cm": 88.5, "its_components_along_the_axes_μC_per_cm2": {"c": 2.0}, "quanta_between_branches_μC_per_cm2": {"c": 49.9}, "shifts_along_the_polarisation_Å": {"Ba1": 0.03, "Ba2": 0.0, "Ba3": -0.01, "Ba4": 0.04, "Ba5": 0.06, "Ta1": 0.01, "Ta2": 0.0, "O1": 0.0, "O2": -0.18, "O3": 0.18, "O4": 0.26, "O5": 0.09, "O6": -0.12, "O7": -0.1}, "reference_band_gap_eV": 2.98, "reference_energy_above_the_crystal_meV_per_atom": 11.9, "reference_structure": {"space_group": "P6_3/mmc", "cell": {"a": 6.066, "c": 18.155}, "sites": [["Ba", "2c", "1/3", "2/3", 0.25], ["Ba", "4e", 0, 0, 0.1353], ["Ba", "4f", "1/3", "2/3", 0.0203], ["Ta", "4f", "1/3", "2/3", 0.6699], ["O", "2a", 0, 0, 0], ["O", "6h", 0.8115, 0.623, 0.25], ["O", "12k", 0.4902, 0.9804, 0.6173]]}}, "structure": {"cell": {"a": 6.058, "b": 10.594, "c": 18.192}, "sites": [["Ba", "4a", 0, -0.0014, 0], ["Ba", "4a", 0, 0.0067, 0.2686], ["Ba", "4a", 0, 0.3138, 0.1122], ["Ba", "4a", 0, 0.3256, 0.8854], ["Ba", "4a", 0, 0.3442, 0.6567], ["Ta", "4a", 0, 0.3328, 0.4637], ["Ta", "4a", 0, 0.3434, 0.3033], ["O", "4a", 0, 0.0718, 0.1334], ["O", "4a", 0, 0.1941, 0.3734], ["O", "4a", 0, 0.475, 0.5259], ["O", "4a", 0, 0.4863, 0.7651], ["O", "8b", 0.2198, 0.4078, 0.3882], ["O", "8b", 0.2299, 0.2368, 0.5094], ["O", "8b", 0.2389, 0.2851, 0.2451]], "relaxed_in": "r²SCAN", "starting_structure": "a guess, made by putting other elements into another crystal's structure, and relaxing or resizing it with learned potentials"}, "ground_state": {"method": "r²SCAN", "program": "dft", "energy_above_hull_meV_per_atom": 5, "magnetic_order": "none"}, "notes_on_the_results": {"notes": ["The shifts of the crystal's sites run from the reference to the crystal, and are measured from the mean of the O atoms. The largest shift in any direction is 0.76 Å, of O.", "The path has a gap at every point that was calculated.", "The search went on to far references, which take a large shear, or a shift of over 1.2 Å for some atom or 0.56 Å as a root mean square. Their paths' values are printed only for comparison, since a real crystal may well not switch by so long a route.", "A far one, in space group P-1, lies 137 meV per atom above the crystal. Its unrelaxed path's barrier is 832 meV per atom, and it carries 2.0 μC/cm²."]}, "run_times": {"this_property": ["r²SCAN relaxation, 3 runs (34 atoms): from 16 s (16 k-points, 2 steps) to 52 s (24 k-points, 15 steps) on 16 vCPUs (AMD EPYC), summing to 94 s.", "r²SCAN single point (34 atoms, 72 k-points): 28 s on 4 vCPUs (AMD EPYC).", "r²SCAN single point (34 atoms, 72 k-points): 39 s on 16 vCPUs (AMD EPYC).", "r²SCAN single point with band energies, 4 runs (34 atoms): from 15 s (32 k-points, bands at 12 k-points) to 36 s (16 k-points, bands at 67 k-points) on 16 vCPUs (AMD EPYC), summing to 93 s.", "r²SCAN single point with Berry-phase polarisation, 7 runs (34 atoms, 32 k-points): 1.9 to 3.4 min each on 4 vCPUs (AMD EPYC), summing to 21 min.", "r²SCAN single point with Berry-phase polarisation, 11 runs (34 atoms, 32 k-points): 95 s to 2.3 min each on 16 vCPUs (AMD EPYC), summing to 22 min.", "The learned potential PET-OMat, screening of polarisation-switching paths (34 atoms, 2 paths): 45 s on 4 vCPUs (AMD EPYC).", "Together these used 8.3 vCPU-hours."]}}